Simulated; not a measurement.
{"material": "amorphous Ta₆₇Ge₂₄Ba₉ oxide", "family": "optical oxide films and glasses", "design": {"base": "Ta", "second": "Ge", "second_percent": 24, "third": "Ba", "third_percent": 9, "fourth": null, "fourth_percent": 0}, "nominal_atomic_percent": {"Ba": 2.77, "Ge": 7.4, "O": 69.18, "Ta": 20.65}, "method": "One cell of this glass, which learned potentials quenched from the melt and DFT then relaxed. One cell's values scatter about the glass's. Springs kept the hot anions from pairing. So fast a quench leaves more disorder than a real glass has, and the composition may really crystallise or unmix. VASP then calculated the cells in r²SCAN+rVV10 at one k-point, without spin. A cell counts as relaxed if no force is over 0.15 eV/Å. A learned potential proposes how the ions follow a strain or a field, and directions in which it slides are pinned. That can leave one cell's modulus a fifth too high. The moduli are Voigt's averages, an upper bound. Neighbours are counted within 1.32 times the cation's usual distance to its three nearest anions, and their means are over the cations. The mean bond length averages each kind of bond's median. The formation energy is from the elements' crystals and molecules, whose runs had their own cutoff and k-meshes, with no correction. The electrons' responses are plain r²SCAN's. The spectrum is of independent electrons on a finer mesh, with the empty bands raised by HSE06's shift. Tauc's line is fitted where α is 30,000 to 200,000 per cm, and no gap is given where it ends well below the cells' lowest transitions. The index is at 633 nm, from ε∞ in a finite field, with that spectrum's dispersion.", "check_against_measurements": {"summary": "Against measurements on dense films and bulk glasses of oxides and oxynitrides, this method's mean error, and its root-mean-square error in a change, were: density 1% low and 5% (45 cases); Young's modulus 18% low and 21% (29 cases); index 1% high and 3% (34 cases); dielectric constant κ 3% low and 37% (76 cases); Tauc gap 13% low and 23% (31 cases, and 1 with no value). Over amorphous materials of all sorts, they were 1% high and 2% for 50 bond lengths, and 1% high and 13% for 53 coordination numbers. No formation energy or thermal conductivity was compared.", "properties": {"density": {"bar": "met", "least_change_taken_as_resolved": "12%"}, "Young's modulus": {"bar": "missed, with an error in a change of 21% (23% among films), against a bar of 11% and 64% for predicting no change", "least_change_taken_as_resolved": "26%"}, "refractive index": {"bar": "missed, with an error in a change of 4.1% among films, against a bar of 3.5% and 19% for predicting no change", "least_change_taken_as_resolved": "7%"}, "dielectric constant κ": {"bar": "missed, with an error in a change of 37% (45% among films), against a bar of 15% and 90% for predicting no change", "least_change_taken_as_resolved": "57%"}, "Tauc gap": {"bar": "missed, with an error in a change of 23%, against a bar of 9% and 39% for predicting no change", "least_change_taken_as_resolved": "26%"}, "mean bond length": {"bar": "missed, with an error in a change of 2.7% among films, against a bar of 2% and 22% for predicting no change", "least_change_taken_as_resolved": "4%"}, "mean coordination number": {"bar": "missed, with an error in a change of 13% (15% among films), against a bar of 10% and 69% for predicting no change", "least_change_taken_as_resolved": "17%"}}}, "atoms_in_the_cell": {"Ba": 3, "Ge": 7, "O": 67, "Ta": 20}, "density_g_per_cm3": 6.656, "youngs_modulus_gpa": 84.754, "mean_coordination": 5.667, "mean_bond_length_angstrom": 2.069, "formation_energy_ev_per_atom": -2.817, "static_dielectric_constant": 14.381, "refractive_index": 1.978, "tauc_gap_ev": 5.004, "bulk_modulus_gpa": 59.415, "shear_modulus_gpa": 33.573, "electronic_dielectric_constant": 3.778, "hse06_gap_between_levels_at_gamma_ev": 4.826, "failures": [], "structure_from_the_learned_potential": {"cubic_cell_side_angstrom": 11.213, "positions_angstrom": {"Ba": [[2.167, 9.196, 9.255], [7.78, 2.523, 8.377], [1.278, 4.412, 3.65]], "Ge": [[1.618, 4.971, 10.709], [4.777, 3.247, 5.037], [7.288, 4.88, 4.812], [7.148, 5.371, 10.185], [2.893, 7.219, 1.224], [4.401, 4.269, 9.184], [10.305, 9.54, 0.522]], "O": [[2.425, 7.021, 4.834], [1.179, 3.731, 0.647], [6.015, 4.07, 9.844], [7.667, 3.522, 3.526], [1.501, 6.529, 0.369], [9.681, 5.123, 7.779], [0.012, 10.204, 10.429], [7.377, 8.277, 7.258], [3.52, 0.176, 8.444], [10.266, 2.807, 2.931], [10.43, 2.504, 8.626], [5.173, 7.957, 8.808], [4.022, 7.685, 11.205], [2.238, 7.085, 7.874], [9.613, 10.043, 6.511], [6.409, 8.817, 1.152], [10.279, 0.793, 5.282], [7.943, 8.428, 2.98], [5.474, 11.028, 2.356], [1.026, 9.099, 6.761], [4.013, 2.574, 8.917], [4.943, 8.296, 3.537], [3.345, 4.917, 10.383], [0.694, 4.902, 9.263], [3.072, 11.062, 3.532], [9.514, 8.159, 8.515], [8.413, 5.809, 2.063], [6.274, 1.028, 9.685], [0.715, 9.98, 4.303], [6.026, 4.289, 1.311], [6.234, 3.812, 5.797], [0.246, 0.57, 2.21], [9.029, 4.623, 5.104], [2.408, 0.115, 1.138], [4.116, 2.17, 6.237], [6.723, 6.809, 11.13], [4.565, 10.234, 10.522], [10.577, 1.642, 0.174], [2.394, 2.341, 2.395], [7.394, 6.075, 8.614], [3.434, 6.116, 2.457], [9.093, 10.648, 1.148], [4.865, 2.268, 3.598], [3.744, 4.638, 4.737], [10.839, 3.158, 5.857], [7.201, 9.402, 9.778], [8.096, 2.13, 1.135], [0.939, 5.267, 6.374], [0.175, 9.095, 1.769], [2.628, 8.695, 2.107], [8.098, 1.903, 5.859], [6.053, 5.798, 3.89], [10.452, 7.188, 6.143], [1.72, 2.954, 7.678], [8.412, 4.497, 10.951], [4.386, 1.644, 0.56], [1.884, 0.674, 5.838], [8.617, 0.858, 3.582], [9.263, 0.053, 9.104], [7.395, 11.017, 7.188], [4.779, 5.335, 7.856], [0.715, 0.241, 7.977], [7.021, 10.24, 4.631], [4.827, 7.239, 5.925], [1.586, 1.388, 10.248], [9.365, 8.051, 0.313], [7.399, 6.194, 6.129]], "Ta": [[2.749, 1.482, 7.295], [9.421, 2.754, 4.667], [1.248, 1.755, 0.869], [5.564, 8.671, 10.562], [4.297, 6.503, 4.193], [10.952, 0.893, 9.485], [7.697, 3.967, 1.606], [1.567, 10.193, 2.592], [8.332, 9.711, 8.309], [5.873, 6.881, 7.402], [3.946, 1.106, 2.416], [9.014, 6.807, 7.231], [6.244, 9.496, 3.071], [4.562, 0.953, 10.03], [1.309, 7.187, 6.36], [0.111, 4.062, 7.597], [8.373, 0.023, 5.546], [0.351, 10.725, 6.004], [9.466, 1.129, 1.921], [7.971, 7.465, 1.386]]}}, "structure_relaxed_by_dft": {"cubic_cell_side_angstrom": 11.186, "positions_angstrom": {"Ba": [[2.184, 9.142, 9.24], [7.744, 2.522, 8.341], [1.293, 4.432, 3.623]], "Ge": [[1.589, 4.969, 10.69], [4.767, 3.239, 5.056], [7.276, 4.882, 4.794], [7.127, 5.352, 10.155], [2.888, 7.197, 1.22], [4.367, 4.255, 9.153], [10.302, 9.486, 0.509]], "O": [[2.414, 7.02, 4.795], [1.154, 3.729, 0.662], [5.98, 4.06, 9.821], [7.65, 3.498, 3.517], [1.473, 6.521, 0.386], [9.652, 5.125, 7.751], [0.036, 10.182, 10.398], [7.351, 8.283, 7.251], [3.523, 0.151, 8.434], [10.246, 2.776, 2.897], [10.406, 2.51, 8.604], [5.163, 7.955, 8.782], [4.012, 7.638, 11.161], [2.249, 7.055, 7.842], [9.586, 10.022, 6.502], [6.395, 8.779, 1.166], [10.254, 0.8, 5.268], [7.955, 8.428, 2.97], [5.494, 11.02, 2.346], [1.024, 9.085, 6.771], [3.993, 2.554, 8.898], [4.928, 8.27, 3.521], [3.313, 4.903, 10.358], [0.651, 4.925, 9.251], [3.08, 11.031, 3.536], [9.498, 8.148, 8.504], [8.385, 5.773, 2.059], [6.275, 1.019, 9.675], [0.711, 9.93, 4.3], [5.984, 4.284, 1.303], [6.229, 3.822, 5.807], [0.245, 0.543, 2.202], [9.024, 4.627, 5.074], [2.421, 0.12, 1.148], [4.097, 2.15, 6.237], [6.715, 6.801, 11.091], [4.553, 10.207, 10.539], [10.55, 1.629, 0.171], [2.386, 2.334, 2.421], [7.366, 6.045, 8.573], [3.425, 6.076, 2.442], [9.08, 10.598, 1.124], [4.877, 2.274, 3.605], [3.738, 4.638, 4.75], [10.801, 3.157, 5.855], [7.195, 9.391, 9.783], [8.055, 2.103, 1.123], [0.938, 5.26, 6.346], [0.193, 9.042, 1.762], [2.645, 8.675, 2.099], [8.077, 1.913, 5.834], [6.045, 5.786, 3.86], [10.428, 7.194, 6.11], [1.731, 2.984, 7.663], [8.39, 4.461, 10.918], [4.372, 1.664, 0.565], [1.882, 0.687, 5.795], [8.582, 0.823, 3.568], [9.253, 0.063, 9.093], [7.378, 11.02, 7.19], [4.742, 5.323, 7.823], [0.763, 0.287, 7.957], [6.985, 10.199, 4.654], [4.801, 7.233, 5.908], [1.599, 1.397, 10.238], [9.365, 7.994, 0.29], [7.381, 6.218, 6.087]], "Ta": [[2.718, 1.463, 7.309], [9.398, 2.746, 4.64], [1.254, 1.757, 0.896], [5.559, 8.642, 10.547], [4.285, 6.491, 4.176], [10.935, 0.901, 9.478], [7.657, 3.946, 1.589], [1.572, 10.171, 2.595], [8.312, 9.696, 8.302], [5.852, 6.864, 7.381], [3.964, 1.105, 2.419], [8.987, 6.808, 7.199], [6.24, 9.472, 3.071], [4.555, 0.94, 10.017], [1.305, 7.174, 6.33], [0.102, 4.057, 7.582], [8.35, 0.024, 5.536], [0.363, 10.707, 5.99], [9.432, 1.109, 1.902], [7.965, 7.441, 1.383]]}}, "run_times": ["melt and quench on the learned potential PET-MAD-S 1.6 (with VASP's single points, to correct its pressure), 6 runs (97 to 98 atoms): 8,756 to 29,321 s each on 4 vCPUs (AMD EPYC).", "r²SCAN+rVV10 relaxation in VASP, 6 runs (97 to 98 atoms): 727 to 3,595 s each on 16 vCPUs (AMD EPYC, Intel Xeon).", "r²SCAN response to a field in VASP, 4 runs (97 to 98 atoms): 1,197 to 3,396 s each on 16 vCPUs (AMD EPYC, Intel Xeon).", "r²SCAN+rVV10 force constants in VASP, 4 runs (97 to 98 atoms): 986 to 1,410 s each on 16 vCPUs (AMD EPYC, Intel Xeon).", "r²SCAN+rVV10 elastic constants in VASP, 6 runs (97 to 98 atoms): 1,627 to 2,640 s each on 16 vCPUs (AMD EPYC, Intel Xeon).", "HSE06 levels in VASP, 4 runs (97 to 98 atoms): 309 to 642 s each on 16 vCPUs (AMD EPYC, Intel Xeon).", "r²SCAN optical spectrum in VASP, 4 runs (97 to 98 atoms): 525 to 1,104 s each on 16 vCPUs (AMD EPYC, Intel Xeon)."]}